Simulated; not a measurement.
{"fragment": "F2", "formula": "F2", "face": "Ir(211)", "about": "Part of a network of reactions for the thermal atomic layer deposition of Ir on itself. The slab was cut from the crystal at rev-vdW-DF2's lattice (a = 3.859 Å), and is 8.5 Å thick, with its lowest 50% of atoms held. It has (111) terraces three atoms wide, between (100) steps. In rev-vdW-DF2's tests of this slab with Cl, CO and an adatom, a finer k-mesh than the energies' moved an energy of adsorption by up to 0.008 eV (0.4%), a wider cell (where the site was the same) by 0.009 eV (0.5%), and more held layers by 0.02 eV (1.2%), where the percentages are of those energies' mean size.", "method": "Plane-wave PAW DFT. rev-vdW-DF2 made the structures and vibrations, from starts that learned potentials proposed, and r²SCAN+rVV10, optB88-vdW and RPBE are single points on those structures. optB88-vdW is close kin to rev-vdW-DF2, so their agreement shows little, and RPBE has no dispersion, so it binds large fragments too weakly. A star marks what is adsorbed. Each fragment is alone in its cell on a clean face, where a film that grows is crowded and rough. Energies are electronic, with no zero-point energy unless they say so. The slab is Ir72, with its lowest 36 atoms held, in a cell of 1.09 nm² by 25 Å, with a dipole correction. Its k-mesh is 2×2 shifted for structures and 3×3 shifted for energies, which are extrapolated from a Gaussian smearing of 0.2 eV. Each energy had a search for lower electronic states. rev-vdW-DF2's also tested for a magnet, and the other methods have spin only where it found one. Free molecules and solids were relaxed in rev-vdW-DF2 too, in cells and meshes of their own, and each method has one cutoff for them and the slab. Atoms count as bonded within 1.22 times the sum of their covalent radii plus 0.1 Å, and hollows of different stacking aren't told apart. Wavenumbers are with the slab held still, so by the reduced mass the stretch of a bond to one of its atoms is too low, by up to about half where that atom is much the lighter.", "search": "The learned potential PET-MAD relaxed 40 starts, which were made by docking it at random sites. Another learned potential relaxed 48 more starts. DFT relaxed 4 of the proposed structures.", "known_errors": ["Against 9 binding energies of H, O and small molecules on Ru, Rh and Ir, derived from measurements, the mean absolute error was 0.33 eV (29% of the mean size) in rev-vdW-DF2, 0.49 (43%) in r²SCAN+rVV10, 0.33 (29%) in optB88-vdW and 0.29 (25%) in RPBE. In rev-vdW-DF2, all of them were too strong. RPBE's error is mostly that of NH₃ and two alkanes, which it binds too weakly or not at all. In rev-vdW-DF2, 7 differences between them of over 0.2 eV (0.61 on average) were 25% off, and 100% had the right sign. So rev-vdW-DF2 missed our pass mark (0.2 eV and 25%, with differences under 50% off and 85% right in sign). Trends between faces are barely tested. No measured case had a halogen, a precursor or a large ligand, or was on Mo or a compound.", "A random 75 early fragments were searched again, about three times as hard and from another seed. In rev-vdW-DF2 that found a state over 0.1 eV lower (3% of a mean formation energy) in 6 of them, by at most 0.8 eV. The larger ones among them had had about 50 to 65 starts on PET-MAD, where later ones have 112."], "first_starts_that_became_something_else_on_PET-MAD": {"2 F*": 40}, "outcome": "No minimum was found in which it stays whole. In rev-vdW-DF2 the lowest of its starts relaxed to 2 F*.", "run_times": ["a search for a fragment's poses with the learned potential PET-MAD (74 atoms): 136 s on 16 vCPUs (AMD EPYC).", "relaxations with a learned potential, and not DFT (74 atoms): 7 s on one shared H100.", "rev-vdW-DF2 relaxation of a slab, 5 runs (72 to 74 atoms): 37 to 612 s each on 16 vCPUs (AMD EPYC, Intel Xeon).", "rev-vdW-DF2 single point on a slab, with a search for lower electronic states, 2 runs (72 atoms): 23 to 314 s each on 16 vCPUs (AMD EPYC).", "r²SCAN+rVV10 single point on a slab, with a search for lower electronic states (72 atoms): 120 s on 16 vCPUs (AMD EPYC).", "optB88-vdW single point on a slab, with a search for lower electronic states (72 atoms): 48 s on 16 vCPUs (AMD EPYC).", "RPBE single point on a slab, with a search for lower electronic states (72 atoms): 37 s on 16 vCPUs (AMD EPYC)."]}